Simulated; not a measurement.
{"formula": "In3GaP4", "space_group": "P-43m", "property": "spin–orbit splittings at the band edges", "method": {"name": "r²SCAN with spin–orbit coupling", "program": "dft", "known_error": "In our tests on 11 semiconductors with no atom heavier than tellurium, r²SCAN's split-off energies were typically 5% under the measured ones (in Carrier and Wei, arXiv:cond-mat/0403409), while its gaps are usually too narrow, and its spin splittings have had only one test against measurement (Sakano et al., arXiv:1205.3005)."}, "notes": ["The bands, and so the gap, were made self-consistent with spin–orbit coupling, with no atom moved.", "The remaining notes are on the crystal's structure and ground state.", "The gap in r²SCAN is typically 20 to 30% too narrow, by our tests."], "structure": {"cell": {"a": 5.793}, "sites": [["In", "3c", 0, 0.5, 0.5], ["Ga", "1a", 0, 0, 0], ["P", "4e", 0.2388, 0.2388, 0.2388]], "relaxed_in": "r²SCAN", "starting_structure": "a calculated one from the Alexandria database"}, "values": {"r²SCAN_gap_without_the_coupling_eV": 1.22, "r²SCAN_gap_with_the_coupling_eV": 1.19, "valence_top_at": "Γ", "conduction_bottom_at": "Γ", "valence_split_off_energy_eV": 0.096, "valence_spin_splitting_meV": 0, "conduction_spin_splitting_meV": 0, "conduction_spin_splitting_coefficient_α_eV_Å": "under 0.05"}, "measured": ["Measured on In0.75Ga0.25P (P63mc): band gap 1.6 eV (nanostructure, 10 K, photoluminescence assigned to band-to-band emission)."], "ground_state": {"method": "r²SCAN", "program": "dft", "energy_above_hull_meV_per_atom": 19, "magnetic_order": "none"}, "notes_on_the_results": {"notes": ["Without the coupling, the valence edge at Γ is a threefold level. With it, the edge there is fourfold, counting spins, and a twofold level lies 96 meV lower, which is the split-off energy.", "Without the coupling, the conduction edge isn't a threefold level that lies clear of the other bands, so it gets no split-off energy.", "Spins at the valence edge: the band's two branches lie within 1 meV of each other. At Γ the level is fourfold, or nearly, so no one Rashba coefficient describes it.", "Spins at the conduction edge: the band's two branches lie within 1 meV of each other. Near Γ they have no splitting that is linear in k, or one with a coefficient under 0.05 eV Å."]}, "run_times": {"this_property": ["r²SCAN+SOC single point with band energies (8 atoms, 54 k-points, with a search for the band edges): 50 s on 16 vCPUs (Intel Xeon)."]}}